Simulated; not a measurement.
{"formula": "FeCo5Ni12", "space_group": "Cmmm", "property": "plasma frequency and Fermi velocity", "method": {"name": "r²SCAN", "program": "The DFT code and BoltzTraP2 26.3.1", "known_error": "In our tests on 28 metals, its plasma frequencies missed the measured ones by 13% in the median and were mostly too high, most of all in the magnets Fe and FeSn, at 1.7 and 2.6 times the measured."}, "notes": ["The sums over the Fermi surface are at 300 K, without spin–orbit coupling. The plasma frequency is Drude's, unscreened. All electrons are taken to have one mean free path λ, which isn't calculated. Correlations that make electrons heavier are left out.", "These are the figures of the magnetic order that is given, and can change much with that order.", "The remaining notes are on the crystal's structure and ground state.", "r²SCAN puts the magnetic metals Cr, Fe and Co too low in energy beside many of their compounds, so one that has been made can seem unstable, most of all where that element is among its competing phases.", "r²SCAN can give a metal moments that are too large, or that the real one lacks, and can choose the wrong order."], "caution": "Some of these results are doubtful; see the notes after them.", "structure": {"cell": {"a": 10.448, "b": 10.566, "c": 3.464}, "sites": [["Fe", "2a", 0, 0, 0], ["Co", "2c", 0.5, 0, 0.5], ["Co", "4g", 0.3338, 0, 0], ["Co", "4h", 0.1706, 0, 0.5], ["Ni", "4i", 0, 0.3337, 0], ["Ni", "4j", 0, 0.1661, 0.5], ["Ni", "8p", 0.1672, 0.1663, 0], ["Ni", "8q", 0.1661, 0.3334, 0.5]], "relaxed_in": "r²SCAN", "starting_structure": "a calculated one from the Alexandria database"}, "values": {"plasma_frequency_eV": 6.23, "rms_fermi_velocity_1e5_m_per_s": 4.45, "resistivity_times_mean_free_path_1e-16_ohm_m2": 8.11, "lowest_plasma_frequency_eV": 6.0, "highest_plasma_frequency_eV": 6.4, "resistivity_times_mean_free_path_along_best_axis_1e-16_ohm_m2": 7.26, "resistivity_times_mean_free_path_along_worst_axis_1e-16_ohm_m2": 10.3, "spin_polarisation_of_current_percent": 69}, "ground_state": {"method": "r²SCAN", "program": "dft", "energy_above_hull_meV_per_atom": 16, "magnetic_order": "ferromagnetic"}, "notes_on_the_results": {"notes": ["The plasma frequency is 6.40 eV along a, 6.29 along c and 6.00 along b, with a root mean square of 6.23.", "The resistivity times λ is 7.26 × 10⁻¹⁶ Ω m² along a, 7.42 along c and 10.3 along b, with a harmonic mean of 8.11.", "The mean plasma frequency is 5.73 eV for the majority spin and 2.46 eV for the minority spin, which add in squares. In these sums the two spins have 0.14 and 0.66 states per eV and atom, with root-mean-square velocities of 9.80 and 1.93 × 10⁵ m/s. With one relaxation time, the current's spin polarisation is 69%, in favour of the majority spin.", "A check of the slopes at some points suggests that the interpolation makes the plasma frequency about 4% too low."]}, "run_times": {"this_property": ["r²SCAN single point with band energies, 78 runs (18 atoms, 1,200 k-points, spin-polarised): from 48 s (bands at 160 k-points) to 5.6 min (bands at 222 k-points) on 16 vCPUs, summing to 3.1 h.", "BoltzTraP2, band interpolation and Boltzmann transport, 4 runs (18 atoms): from 32 s (27 bands, 81 irreducible k-points) to 43 s (29 bands, 1,233 irreducible k-points) on 4 vCPUs (AMD EPYC), summing to 2.5 min.", "BoltzTraP2, band interpolation and Boltzmann transport, 2 runs (18 atoms, 29 bands): 86 s (3,392 irreducible k-points) and 7.4 min (9,126 irreducible k-points) on 32 vCPUs.", "Together these used 55 vCPU-hours."]}}